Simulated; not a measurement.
{"formula": "CsMnBr3", "space_group": "P6_3/mmc", "property": "lattice thermal conductivity", "of": {"temperature_K": 300}, "method": {"name": "the phonons' Boltzmann equation with three-phonon, four-phonon and isotope scattering but none by spins, and wave-like tunnelling between branches, on forces from r²SCAN+U+rVV10", "program": "The DFT code, phono3py 4.13 and FourPhonon 1.3, with our own scripts for the force constants", "known_error": "In our test of r²SCAN near 300 K on 7 crystals with such strongly damped phonons, it was typically a factor of 1.4 from the measured value, and mostly too low. None of those was a metal or a magnet, or held hydrogen."}, "notes": ["The conductivity is a mean over directions, for the perfect lattice as it is at 0 K, whether or not that survives to this temperature.", "The force constants were fitted to the forces in 34 randomly displaced supercells, with Born charges found by perturbation theory with PBEsol+U, on the crystal as relaxed in that, with a U of 3.9 eV on Mn.", "The strongest bonds set the cubic forces' share, which says little of a loosely held atom.", "The carriers' medians are weighted by the heat that each mode carries, and that of the free path needn't be the product of the other two. These medians follow whichever modes still carry the heat, so more scattering can raise them.", "The carriers' speed along a direction is only its part that way, and the figures that name no direction are of the mean.", "Branches are counted from the lowest at each wavevector.", "The phonons' mesh has 891 wavevectors, and a listed mode's share of the heat is that of all its equivalent wavevectors together. The modes nearest Γ also stand for the longer waves that the mesh misses, so their shares, and those of the lowest frequencies, depend on the mesh. The four-phonon rates are sampled at random, so the lifetime and share of a mode that is scattered mostly that way can be far off.", "Tunnelling between branches is in the conductivity, and is left out of the shares of the heat and of the medians.", "The heat capacity and the diffusivity too are the vibrations' alone.", "Wavevectors q are in the reciprocal axes of the conventional cell.", "The remaining notes are on the crystal's structure and ground state.", "In our tests on five chlorides and bromides, the gap in r²SCAN with a U was up to 1.5 eV too narrow.", "r²SCAN+U+rVV10 can choose the wrong magnetic order, or give one to a crystal that really has none."], "caution": "Some of these results are doubtful; see the notes after them.", "structure": {"cell": {"a": 7.565, "c": 6.441}, "sites": [["Cs", "2c", "1/3", "2/3", 0.25], ["Mn", "2a", 0, 0, 0], ["Br", "6h", 0.8359, 0.6718, 0.25]], "relaxed_in": "r²SCAN+U+rVV10 (U = 1.7 eV on Mn)", "starting_structure": "a measured one from the Crystallography Open Database"}, "values": {"conductivity_W_per_m_K": 0.8, "conductivity_by_axis_W_per_m_K": {"a": 0.45, "b": 0.45, "c": 1.5}, "isotopically_pure_conductivity_W_per_m_K": 0.8, "conductivity_in_100_nm_grains_W_per_m_K": 0.73, "conductivity_by_axis_within_one_100_nm_grain_W_per_m_K": {"a": 0.4, "b": 0.4, "c": 1.4}, "frequency_below_which_heat_is_carried_in_100_nm_grains_cm-1": {"50%": 51, "90%": 151}, "percent_of_heat_by_the_lowest_three_branches_in_100_nm_grains": 42, "lattice_thermal_diffusivity_mm2_per_s": 0.63, "isochoric_heat_capacity_MJ_per_m3_K": 1.27, "heat_carriers": {"median_free_path_nm": 5.2, "median_speed_km_per_s": 1.6, "median_lifetime_ps": 2.5, "percent_of_heat_capacity_that_carries_half_the_heat": 3.8}, "heat_carriers_along_the_best_direction": {"median_speed_km_per_s": 1.7, "median_lifetime_ps": 2.1, "percent_of_heat_capacity_that_carries_half_the_heat": 3.5}, "heat_carriers_along_the_worst_direction": {"median_speed_km_per_s": 1.1, "median_lifetime_ps": 6.4, "percent_of_heat_capacity_that_carries_half_the_heat": 0.6}, "frequency_below_which_heat_is_carried_cm-1": {"50%": 45, "90%": 148}, "percent_of_heat_by_frequency_cm-1": {"0 to 20": 22, "20 to 40": 25, "40 to 60": 14, "60 to 80": 15, "80 to 100": 7, "100 to 120": 4, "120 to 140": 1, "140 to 160": 7, "160 to 180": 3, "over 180": 3}, "percent_of_heat_by_branch": {"1": 15, "2": 16, "3": 14, "4": 2, "5": 1, "6": 4, "7 to 30": 46}, "modes_that_carry_the_most_heat": [{"branch": 3, "at": "q = (1/9, 0, 0)", "equivalent_wavevectors": 6, "frequency_cm-1": 16, "speed_km_per_s": 2.7, "lifetime_ps": 20, "percent_of_heat": 3.6}, {"branch": 2, "at": "q = (1/9, 0, 1/11)", "equivalent_wavevectors": 12, "frequency_cm-1": 14, "speed_km_per_s": 1.8, "lifetime_ps": 20, "percent_of_heat": 2.7}, {"branch": 3, "at": "q = (1/9, 0, 1/11)", "equivalent_wavevectors": 12, "frequency_cm-1": 18, "speed_km_per_s": 2.4, "lifetime_ps": 9.3, "percent_of_heat": 2.1}, {"branch": 2, "at": "q = (1/9, 0, 0)", "equivalent_wavevectors": 6, "frequency_cm-1": 9, "speed_km_per_s": 1.6, "lifetime_ps": 32, "percent_of_heat": 1.8}, {"branch": 2, "at": "q = (1/9, 1/9, 1/11)", "equivalent_wavevectors": 12, "frequency_cm-1": 16, "speed_km_per_s": 2.4, "lifetime_ps": 8.8, "percent_of_heat": 1.6}, {"branch": 1, "at": "q = (2/9, 1/9, 1/11)", "equivalent_wavevectors": 24, "frequency_cm-1": 19, "speed_km_per_s": 2.3, "lifetime_ps": 4.7, "percent_of_heat": 1.4}, {"branch": 1, "at": "q = (1/9, 0, 1/11)", "equivalent_wavevectors": 12, "frequency_cm-1": 10, "speed_km_per_s": 1.4, "lifetime_ps": 16, "percent_of_heat": 1.3}, {"branch": 3, "at": "q = (1/9, 1/9, 1/11)", "equivalent_wavevectors": 12, "frequency_cm-1": 27, "speed_km_per_s": 2.3, "lifetime_ps": 7.2, "percent_of_heat": 1.3}], "heat_capacity_weighted_anharmonic_linewidth_percent_of_frequency": 6.3, "cubic_forces_at_classical_thermal_displacements_percent_of_harmonic": 26, "four_phonon_percent_of_heat_carrying_phonons_scattering": 21, "tunnelling_percent_of_conductivity": 15}, "ground_state": {"method": "r²SCAN+U+rVV10", "program": "dft", "energy_above_hull_meV_per_atom": 0, "magnetic_order": "antiferromagnetic"}, "notes_on_the_results": {"notes": ["The forces are those of the antiferromagnetic state that was calculated, at 0 K. Its spins then have less symmetry than the crystal, so the fit averages the force constants over their domains, and misses the harmonic forces by 0.6%. Heat that the spins carry is left out, and so is their scattering of phonons. That scattering would lower the lattice's part, above all where the spins are disordered. In our test at 300 K, MnF₂, MnO and MnTe, and NiO and Fe₂O₃ with a U, came out at 0.7 to 1.4 times their measured conductivities, but Cr₂O₃ at 3.4 times.", "The conductivity would be 28% higher without four-phonon scattering, and unchanged in the relaxation-time approximation.", "Our own correction for the longest sound waves, which phono3py's mesh samples poorly, gives 5% of the conductivity.", "The grains' walls are taken to scatter every phonon. The conductivity in grains includes 0.12 W/(m K) of tunnelling, which was calculated again with the walls' scattering added to the modes' widths. The values by axis within one grain include tunnelling.", "Tunnelling isn't calculated again for the mean values without four-phonon scattering and with one isotope of each element, but is held at 0.12 W/(m K).", "By the fitted force constants, the lowest optical mode at Γ is 39 cm⁻¹, moving the atoms mostly along c, with 100% of its kinetic energy on Cs; and the lowest mode of the waves that double the cell, at M, is 17 cm⁻¹, moving the atoms mostly along c, with 77% of its kinetic energy on Br and 18% on Mn. Under 40 cm⁻¹ the fit can be off by tens of cm⁻¹, and can hide a weak instability. A mode can be low because its atoms are heavy, so these shares needn't show which atom is held most loosely.", "At 300 K its phonons are strongly damped. Heat then also shifts their frequencies, which is left out, and can change the value by a third or more.", "A separate calculation of its harmonic spectrum, by frozen waves, found no imaginary mode at its own wavevectors."]}, "run_times": {"this_property": ["Drawing of randomly displaced supercells: 1 s on 4 vCPUs (AMD EPYC).", "r²SCAN+U+rVV10 single point, 38 runs (spin-polarised): from 14 s (60 atoms, 2 k-points) to 2.1 min (100 atoms, 6 k-points) on 16 vCPUs (AMD EPYC), summing to 18 min.", "PBEsol+U single point (20 atoms, 18 k-points, spin-polarised): 16 s on 4 vCPUs (AMD EPYC).", "PBEsol+U single point (20 atoms, 64 k-points, spin-polarised): 12 s on 16 vCPUs (AMD EPYC).", "PBEsol+U relaxation (20 atoms, 18 k-points, spin-polarised, 5 steps): 12 s on 16 vCPUs (AMD EPYC).", "PBEsol+U single point with band energies, 2 runs (20 atoms, 64 k-points, spin-polarised): 16 s (bands at 15 k-points) and 23 s (bands at 36 k-points) on 16 vCPUs (AMD EPYC).", "PBEsol+U DFPT permittivity and Born charges with their ground state (20 atoms, 18 k-points, further k-points of its own for the field's response, spin-polarised): 45 s on 16 vCPUs (AMD EPYC).", "phono3py and FourPhonon, phonon Boltzmann transport with three-phonon scattering and randomly sampled four-phonon processes, after a fit of force constants to given forces (10 atoms, 891 three-phonon q-points): 2.0 min on 16 vCPUs (Intel Xeon).", "Together these used 6.0 vCPU-hours."]}}